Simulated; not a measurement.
{"series": "CH2C(O)CHC(C)O* → CH2C(CH)O* + CCO*, on the clean faces of conductors", "what_changes": "the face", "about": "These values are gathered from the members' own records, and the series may have further members that aren't given here. A pair of members is compared in the methods that have both. The methods disagree on it if two put it in opposite orders, each by more than any stated margin, and it's otherwise too close to tell if one is within that margin. Signs are counted likewise. A percentage is null where the mean size is within the margin. Agreement between methods doesn't show that they're right.", "quantities": [{"quantity": "the reaction's energy, in eV", "methods_and_checks": ["Plane-wave PAW DFT. rev-vdW-DF2 made the structures and vibrations, from starts that learned potentials proposed, and r²SCAN+rVV10, optB88-vdW and RPBE are single points on those structures. optB88-vdW is close kin to rev-vdW-DF2, so their agreement shows little, and RPBE has no dispersion, so it binds large fragments too weakly. A star marks what is adsorbed. Each fragment is alone in its cell on a clean face, where a film that grows is crowded and rough. Energies are electronic, with no zero-point energy unless they say so. Against 9 binding energies of H, O and small molecules on Ru, Rh and Ir, derived from measurements, the mean absolute error was 0.33 eV (29% of the mean size) in rev-vdW-DF2, 0.49 (43%) in r²SCAN+rVV10, 0.33 (29%) in optB88-vdW and 0.29 (25%) in RPBE. In rev-vdW-DF2, all of them were too strong. RPBE's error is mostly that of NH₃ and two alkanes, which it binds too weakly or not at all. In rev-vdW-DF2, 7 differences between them of over 0.2 eV (0.61 on average) were 25% off, and 100% had the right sign. So rev-vdW-DF2 missed our pass mark (0.2 eV and 25%, with differences under 50% off and 85% right in sign). Trends between faces are barely tested. No measured case had a halogen, a precursor or a large ligand, or was on Mo or a compound."], "members": [{"member": "Ru(0001)", "rev-vdW-DF2": 0.13, "r²SCAN+rVV10": 0.21, "optB88-vdW": 0.12, "RPBE": -0.25}, {"member": "Ru(10-11)", "rev-vdW-DF2": 0.07, "r²SCAN+rVV10": 0.18, "optB88-vdW": -0.02, "RPBE": -0.39}], "agreement": {"margin": 0.05, "all methods but RPBE": {"on_each_member's_sign": {"agree": 1, "disagree": 0, "too_close_to_tell": 1}, "on_each_pair's_order": {"agree": 0, "disagree": 0, "too_close_to_tell": 1}}, "all methods": {"on_each_member's_sign": {"agree": 0, "disagree": 2}, "on_each_pair's_order": {"agree": 0, "disagree": 0, "too_close_to_tell": 1}}, "r²SCAN+rVV10 against rev-vdW-DF2": {"on_each_member's_sign": {"agree": 2, "disagree": 0}, "on_each_pair's_order": {"agree": 0, "disagree": 0, "too_close_to_tell": 1}, "mean_difference": 0.095, "mean_absolute_difference_as_percent_of_the_mean_size": 95.0, "mean_absolute_difference_in_changes_between_members_as_percent_of_their_mean_size": 50.0}, "optB88-vdW against rev-vdW-DF2": {"on_each_member's_sign": {"agree": 1, "disagree": 0, "too_close_to_tell": 1}, "on_each_pair's_order": {"agree": 1, "disagree": 0}, "mean_difference": -0.05, "mean_absolute_difference_as_percent_of_the_mean_size": 50.0, "mean_absolute_difference_in_changes_between_members_as_percent_of_their_mean_size": 133.3}, "RPBE against rev-vdW-DF2": {"on_each_member's_sign": {"agree": 0, "disagree": 2}, "on_each_pair's_order": {"agree": 1, "disagree": 0}, "mean_difference": -0.42, "mean_absolute_difference_as_percent_of_the_mean_size": 420.0, "mean_absolute_difference_in_changes_between_members_as_percent_of_their_mean_size": 133.3}}}, {"quantity": "the barrier, as the rise from the reactants to the highest of them, the top and the products, in eV", "methods_and_checks": ["Plane-wave PAW DFT. rev-vdW-DF2 made the structures and vibrations, from starts that learned potentials proposed, and r²SCAN+rVV10, optB88-vdW and RPBE are single points on those structures. optB88-vdW is close kin to rev-vdW-DF2, so their agreement shows little, and RPBE has no dispersion, so it binds large fragments too weakly. A star marks what is adsorbed. Each fragment is alone in its cell on a clean face, where a film that grows is crowded and rough. Energies are electronic, with no zero-point energy unless they say so. Against 15 barriers of small molecules on Ru, Rh, Ir and NiAl, derived from measurements (three are those of functionals that match molecular beams, one of them RPBE), the mean absolute error was 0.41 eV (46% of the mean size) in rev-vdW-DF2, 0.50 (55%) in r²SCAN+rVV10, 0.35 (39%) in optB88-vdW and 0.16 (18%) in RPBE. On average rev-vdW-DF2 put the 7 from the gas 0.56 eV (77%) too low, the 5 splittings on the surface 0.29 eV (31%) too low and the 3 recombinations 0.28 eV (22%) too high. In rev-vdW-DF2, 29 differences between them of over 0.2 eV (0.87 on average) were 58% off, and 86% had the right sign. So rev-vdW-DF2 missed our pass mark (0.2 eV and 25%, with differences under 50% off and 85% right in sign). RPBE met it. Trends between faces are barely tested. No measured case had a halogen, a precursor or a large ligand, or was on Mo or a silicide."], "members": [{"member": "Ru(0001)", "rev-vdW-DF2": 0.92, "r²SCAN+rVV10": 1.06, "optB88-vdW": 0.91, "RPBE": 0.66}, {"member": "Ru(10-11)", "rev-vdW-DF2": 1.1, "r²SCAN+rVV10": 1.29, "optB88-vdW": 1.06, "RPBE": 0.83}], "agreement": {"margin": 0.05, "all methods but RPBE": {"on_each_member's_sign": {"agree": 2, "disagree": 0}, "on_each_pair's_order": {"agree": 1, "disagree": 0}}, "all methods": {"on_each_member's_sign": {"agree": 2, "disagree": 0}, "on_each_pair's_order": {"agree": 1, "disagree": 0}}, "r²SCAN+rVV10 against rev-vdW-DF2": {"on_each_member's_sign": {"agree": 2, "disagree": 0}, "on_each_pair's_order": {"agree": 1, "disagree": 0}, "mean_difference": 0.165, "mean_absolute_difference_as_percent_of_the_mean_size": 16.3, "mean_absolute_difference_in_changes_between_members_as_percent_of_their_mean_size": 27.8}, "optB88-vdW against rev-vdW-DF2": {"on_each_member's_sign": {"agree": 2, "disagree": 0}, "on_each_pair's_order": {"agree": 1, "disagree": 0}, "mean_difference": -0.025, "mean_absolute_difference_as_percent_of_the_mean_size": 2.5, "mean_absolute_difference_in_changes_between_members_as_percent_of_their_mean_size": 16.7}, "RPBE against rev-vdW-DF2": {"on_each_member's_sign": {"agree": 2, "disagree": 0}, "on_each_pair's_order": {"agree": 1, "disagree": 0}, "mean_difference": -0.265, "mean_absolute_difference_as_percent_of_the_mean_size": 26.2, "mean_absolute_difference_in_changes_between_members_as_percent_of_their_mean_size": 5.6}}}]}